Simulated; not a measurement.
{"material": "P6/mmm LaZn₅(0001) on Fd-3m LuRh₂(111)", "family": "joints between two conductors", "design": {"substrate": "LuRh2", "film": "LaZn5", "fit": 1}, "method": "One abrupt interface between two stoichiometric slabs in vacuum, at 0 K, with the film strained to the substrate. Indices are on the axes of each space group's standard setting. Each crystal was relaxed beforehand in r²SCAN+rVV10 in VASP. The learned potential PET-MAD ranked its faces and endings, and with D3 chose the arrangement, and but for magnetic metals and some other magnets set the film's thinning and inner displacements and each slab's far face, which DFT holds as they are. r²SCAN+rVV10 in our DFT code (PAW, 480 eV, dipole correction) relaxed up to 6 Å on each side of the interface, and the same atoms of each slab alone, for up to three pairs of endings. The values are those of the pair with the highest work of separation less the cost of its two cuts, which is the potential's less what the bare slabs gain in DFT.", "check_against_measurements": {"summary": "The works were compared with published values for 30 pairs. The 6 pairs of solid elements, whose values rest on estimated surface energies, were 0.27 J/m² off (root mean square), but the 24 of a metal on a carbide, nitride or boride, mostly measured as liquid drops and then raised by 28% (the median by which the solid metals' calculated surface energies exceed their liquids' measured surface tensions), were 1.3 J/m² too high on average, and their differences hardly beat predicting none (1.15 against 1.26 J/m²). The work functions of 41 faces, nearly all of elements, were 0.31 eV off, and 0.11 eV too low on average. Works between other compounds, and the distance, are unchecked. About a fifth of the library was added after this comparison: most of its magnets, ordered alloys and semimetals, every crystal of over 24 atoms, and those with Pr, Nd or a noble gas.", "properties": {"work of separation": {"bar": "missed, with an error in a change of 1.18 J/m², against a bar of 0.45 and 1.44 for predicting no change", "least_change_taken_as_resolved": "1.45 J/m²"}, "contact potential": {"bar": "missed, with an error in a change of 0.41 eV, against a bar of 0.30 and 0.82 for predicting no change", "least_change_taken_as_resolved": "0.45 eV"}}}, "known_limit": "Where our DFT code holds a lanthanide's 4f shell in the core, it uses pslibrary's PAW files with an added f projector. That projector was set by agreement with VASP, so a repeat in VASP isn't wholly independent.", "warnings": ["The 4f electrons of Lu are held in the core, as for a trivalent atom, by pslibrary's PAW files with an added f projector that was set by agreement with VASP.", "Nothing tests how far the two crystals would react in time, or whether this interface could be grown. Other faces, endings or oxygen contents can give very different values."], "substrate": {"formula": "LuRh2", "space_group": "Fd-3m", "lattice_lengths_A": [7.389, 7.389, 7.389], "face": "(111)", "cells_in_the_ending": 1, "outer_planes_before_relaxing": "Rh₃, Lu at 1.6 Å, Rh at 2.1 Å, Lu at 2.7 Å", "on_the_relaxed_bare_face": "each element's outermost atom lies at a depth of 0.0 Å for Rh and 1.2 Å for Lu", "bare_work_function_eV": 5.24}, "film": {"formula": "LaZn5", "space_group": "P6/mmm", "lattice_lengths_A": [5.41, 5.41, 4.183], "face": "(0001)", "cells_in_the_ending": 1, "outer_planes_before_relaxing": "LaZn₂, Zn₃ at 2.1 Å", "on_the_relaxed_bare_face": "each element's outermost atom lies at a depth of 0.0 Å for Zn and 0.0 Å for La", "note": "The lattice lengths are the unstrained crystal's, and the bare levels the strained film's.", "bare_work_function_eV": 3.72}, "fit": "1 cell of LaZn₅(0001) on 1 of LuRh₂(111), with [2-1-10] along [10-1], in 23.6 Å² and 36 atoms; the film is strained by −3.4% and −3.4% in the plane and +3.0% along its normal", "values": {"work_of_separation_J_per_m2": 3.97, "shortest_distance_across_A": 2.59, "contact_potential_eV": -1.53}, "standard_errors": {"work_of_separation_J_per_m2": 0.01, "contact_potential_eV": 1.26, "shortest_distance_across_A": 0.01}, "definitions": {"work_of_separation_J_per_m2": "The energy to part the interface into two relaxed slabs, with the film still strained.", "shortest_distance_across_A": "The shortest distance between an atom of the substrate and one of the film.", "contact_potential_eV": "The film's work function less the substrate's, on the bare faces that join.", "standard_errors": "Rough allowances for tied endings, a field in a slab, charge in r²SCAN's bands or a semimetal's gap on the k-mesh. They aren't statistical, and leave out the method's own error."}, "search": ["the learned potential PET-MAD, with D3's dispersion, relaxed 48 placings of 6 pairs of endings, and has a work of separation of 4.15 J/m² for this one", "LuRh₂ ends, before relaxing and in one cell of its face, in Rh₃, Lu at 1.6 Å, Rh at 2.1 Å, Lu at 2.7 Å", "LaZn₅ ends, before relaxing and in one cell of its face, in LaZn₂, Zn₃ at 2.1 Å"], "other_endings": ["in the same DFT with LuRh₂ ending in Lu, Rh at 0.5 Å, Lu at 1.1 Å, Rh₃ at 2.7 Å and LaZn₅ ending in Zn₃, LaZn₂ at 2.1 Å, which ranks 0.03 J/m² behind: contact potential +0.99 eV and work of separation 3.96 J/m², with a bare work function of 3.83 eV for LuRh₂, a bare work function of 4.82 eV for LaZn₅ and Zn–Rh nearest across (its joined cell's furthest atom, of Lu, moved 0.14 Å)", "in the same DFT with LaZn₅ ending in Zn₃, LaZn₂ at 2.1 Å, which ranks 0.41 J/m² behind: contact potential −0.42 eV and work of separation 3.57 J/m², with a bare work function of 4.82 eV for LaZn₅ and Zn–Rh nearest across (its joined cell's furthest atom, of Zn, moved 0.69 Å)", "another pair of endings ties with the first, in this ranking or in the potential's alone, so its values could have come first"], "bonding": "shortest distance across 2.59 Å (Zn–Rh, the film's atom first); contacts within 1.17 times their covalent radii and 0.7 Å of both atoms' shortest: Zn–Rh 25.4 per nm² at 2.59–2.60 Å, La–Rh 25.4 per nm² at 3.25 Å, La–Lu 4.2 per nm² at 3.42 Å", "structure": {"cell_A": [[5.225, 0.0, 0.0], [-2.613, 4.525, 0.0], [0.0, 0.0, 38.4]], "symbols": "Lu Rh Lu Rh Rh Rh Lu Rh Lu Rh Rh Rh Lu Rh Lu Rh Rh Rh Zn Zn Zn La Zn Zn Zn Zn Zn La Zn Zn Zn Zn Zn La Zn Zn", "substrate_atoms": 18, "positions_from_the_learned_potential_A": [[2.61, 1.5, 7.28], [2.61, 4.52, 7.57], [0.0, 3.01, 8.38], [3.93, 0.74, 9.77], [1.29, 0.75, 9.76], [2.62, 3.03, 9.76], [-0.0, 3.02, 11.47], [2.61, 1.51, 11.89], [0.0, 0.0, 12.45], [1.31, 2.26, 14.06], [-1.31, 2.28, 14.05], [2.63, 0.02, 14.06], [0.0, 0.0, 15.62], [0.0, 3.02, 16.19], [2.62, 1.51, 16.78], [-1.32, 3.78, 18.28], [1.32, 3.78, 18.28], [0.0, 1.5, 18.28], [-0.0, 1.52, 31.12], [-1.31, 3.78, 31.12], [1.3, 3.78, 31.12], [2.61, 1.52, 28.9], [-0.0, 0.01, 28.87], [-0.0, 3.02, 28.87], [-0.0, 1.51, 26.75], [-1.31, 3.78, 26.75], [1.3, 3.78, 26.75], [2.61, 1.52, 24.63], [-0.0, 0.01, 24.61], [-0.01, 3.02, 24.6], [-0.0, 1.52, 22.48], [-1.31, 3.78, 22.48], [1.3, 3.78, 22.48], [2.61, 1.52, 20.19], [-0.0, 0.01, 20.41], [-0.0, 3.02, 20.37]], "relaxed_positions_A": [[2.61, 1.5, 7.28], [2.61, 4.52, 7.57], [0.0, 3.01, 8.38], [3.93, 0.74, 9.77], [1.29, 0.75, 9.76], [2.62, 3.03, 9.76], [-0.0, 3.02, 11.47], [2.61, 1.51, 11.89], [0.0, 0.0, 12.45], [1.3, 2.27, 14.04], [-1.33, 2.27, 14.05], [2.6, 0.02, 14.05], [-0.01, 0.01, 15.63], [-0.01, 3.02, 16.15], [2.61, 1.51, 16.76], [-1.31, 3.78, 18.25], [1.31, 3.78, 18.24], [-0.0, 1.5, 18.25], [-0.01, 1.52, 31.11], [-1.31, 3.78, 31.11], [1.3, 3.78, 31.11], [2.61, 1.52, 28.89], [-0.01, 0.01, 28.86], [-0.01, 3.02, 28.86], [-0.0, 1.52, 26.74], [-1.31, 3.78, 26.74], [1.3, 3.78, 26.74], [2.61, 1.52, 24.59], [0.0, 0.0, 24.6], [-0.01, 3.03, 24.59], [-0.01, 1.51, 22.46], [-1.31, 3.78, 22.46], [1.3, 3.78, 22.46], [2.61, 1.52, 20.18], [-0.0, 0.0, 20.37], [-0.01, 3.02, 20.35]], "largest_force_eV_per_A": 0.013}, "run_times": ["structure search with the learned potential PET-MAD and D3 (36 atoms): 96 s on 16 vCPUs (AMD EPYC).", "r²SCAN+rVV10 relaxation of a slab in our DFT code, 5 runs (18 to 36 atoms): 40 to 339 s each on 16 vCPUs (AMD EPYC, Intel Xeon).", "r²SCAN+rVV10 single point of a slab in our DFT code, 5 runs (18 to 36 atoms): 32 to 273 s each on 16 vCPUs (AMD EPYC, Intel Xeon).", "r²SCAN+rVV10 relaxation of a slab in our DFT code, 2 runs (18 atoms): 26 to 82 s each on 16 vCPUs (Intel Xeon).", "r²SCAN+rVV10 single point of a slab in our DFT code, 2 runs (18 atoms): 26 to 35 s each on 16 vCPUs (Intel Xeon)."]}